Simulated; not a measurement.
{"formula": "VSbO2Cl", "space_group": "P2_1/m", "property": "band gap", "method": {"name": "HSE06, without phonons or spin–orbit coupling, but for the values that name the coupling", "program": "dft", "known_error": "In our tests on seven magnetic oxides of Ti or V, HSE06's gap was 0.9 to 2.2 eV wider than the measured one."}, "notes": ["HSE06's band edges were sought on its k-mesh, at points where the ground state's bands lie at or near their edges, and where its own levels pointed to a narrower gap. So a place that symmetry doesn't fix is usually taken from those bands, and is only rough.", "HSE06 can hold up moments and open a false gap in a compound that is really a metal, as many with one d electron or a mixed valence are.", "That is with the moments along c, and is only an estimate, since a magnet's band edges may be other states in the two methods.", "Coordinates of k are in the reciprocal axes of the conventional cell.", "The remaining notes are on the crystal's structure and ground state.", "r²SCAN+U can choose the wrong magnetic order, or give one to a crystal that really has none."], "structure": {"cell": {"a": 5.127, "b": 4.22, "c": 7.383, "beta": 94.45}, "sites": [["V", "2e", 0.0261, 0.25, 0.3741], ["Sb", "2e", 0.2241, 0.25, 0.9046], ["O", "2e", 0.0136, 0.25, 0.6652], ["O", "2e", 0.932, 0.25, 0.0842], ["Cl", "2e", 0.5043, 0.25, 0.3301]], "relaxed_in": "r²SCAN+U (U = 1 eV on V)", "starting_structure": "a calculated one from the Open Quantum Materials Database"}, "values": {"band_gap_eV": 2.18, "gap_type": "indirect", "valence_top_at": "zone-boundary point k = (0.5, 0.5, 0)", "conduction_bottom_at": "near k = (0.47, 0.3, 0.02)", "least_direct_gap_eV": 2.42, "least_direct_gap_at": "near k = (0.49, 0.33, 0.07)", "band_gap_with_spin_orbit_eV": 2.17, "sizes_of_the_largest_moments_within_atomic_spheres_μB": {"V": 2.21}}, "ground_state": {"method": "r²SCAN+U", "program": "dft", "energy_above_hull_meV_per_atom": 190, "band_gap_eV": 1.43, "band_gap_with_spin_orbit_eV": 1.42, "magnetic_order": "antiferromagnetic"}, "notes_on_the_results": {"notes": ["The gap with spin–orbit coupling is HSE06's, less the 0.01 eV that the coupling takes from the gap in r²SCAN+U on this structure."]}, "run_times": {"this_property": ["HSE06 single point with band energies (10 atoms, 48 k-points, bands at 9 k-points, spin-polarised): 57 s on 16 vCPUs (Intel Xeon)."]}}